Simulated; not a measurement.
{"formula": "Tb4GaSbS9", "space_group": "Aea2", "property": "the gap in a hybrid made for molecules, with unscreened exchange at long range", "method": {"name": "a long-range corrected hybrid, starting from the crystal as relaxed in r²SCAN", "program": "dft", "settings": {"hybrid": "CAM-B3LYP"}, "run_in": "CAM-B3LYP", "as_run": ["The DFT code calculated the crystal as relaxed in r²SCAN, with no atom moved, in CAM-B3LYP, which has 19% exact exchange at short range and 65% at long range, with parameters fitted to molecules."], "in_general": "CAM-B3LYP (Yanai et al., 2004) and LC-ωPBE (Vydrov and Scuseria, 2006) lack a crystal's screening. Spin–orbit coupling and zero-point motion are left out. Allowing for those, in our tests CAM-B3LYP's gaps were 1 to 3 eV too wide in semiconductors and main-group oxides, and LC-ωPBE's 4 to 5, reaching 5 and 7 with partly filled d shells. CAM-B3LYP was within about 1 eV in alkali halides and alkaline-earth fluorides. The DFT code gives the levels and the moments. Our own scripts find the band edges, taking levels between the k-mesh's points from a like hybrid of shorter range.", "caveats": ["The 4f electrons of Tb are held in the core, so these bands lack their levels, some of which may really lie inside a gap.", "Our PAW files hold the 4f electrons of Tb in the core, as those of a trivalent ion, so its 4f moments and levels are left out unless a method treats that shell by name."]}, "notes": ["The DFT code calculated the crystal as relaxed in r²SCAN, with no atom moved, in CAM-B3LYP, which has 19% exact exchange at short range and 65% at long range, with parameters fitted to molecules.", "The 4f electrons of Tb are held in the core, so these bands lack their levels, some of which may really lie inside a gap."], "structure": {"cell": {"a": 13.535, "b": 13.895, "c": 14.151}, "sites": [["Tb", "8b", 0.0997, 0.1719, 0], ["Tb", "8b", 0.104, 0.1096, 0.4526], ["Tb", "8b", 0.1857, 0.1661, 0.7187], ["Tb", "8b", 0.1878, 0.3904, 0.4916], ["Ga", "8b", 0.0906, 0.3949, 0.2272], ["Sb", "8b", 0.114, 0.4207, 0.7635], ["S", "4a", 0, 0, 0.0078], ["S", "4a", 0, 0, 0.6349], ["S", "8b", 0.0125, 0.1927, 0.8199], ["S", "8b", 0.0694, 0.2538, 0.5751], ["S", "8b", 0.0816, 0.0941, 0.2561], ["S", "8b", 0.0997, 0.4093, 0.9361], ["S", "8b", 0.1886, 0.3011, 0.1324], ["S", "8b", 0.1972, 0.4867, 0.3154], ["S", "8b", 0.2444, 0.2324, 0.3868], ["S", "8b", 0.2466, 0.0579, 0.0711]], "relaxed_in": "r²SCAN", "starting_structure": "a measured one from the Crystallography Open Database"}, "values": {"band_gap_by_CAM-B3LYP_in_eV": 5.92}, "notes_on_the_results": {"notes": ["Band gap (CAM-B3LYP): 5.92 eV, indirect, from a point near k = (0.35, 0.03, 0) to the zone-boundary point k = (0, 0, 1). The least direct gap is 5.95 eV, at a point near k = (0.28, 0, 0.01). r²SCAN's own gap is 2.60 eV, and its least direct gap is 2.65 eV. Here k is in the reciprocal axes of the conventional cell."]}, "run_times": {"this_calculation": ["CAM-B3LYP single point (60 atoms, 4 k-points): 6.6 min on 32 vCPUs (AMD EPYC).", "The DFT code, double-range-separated hybrid single point with band energies (60 atoms, 4 k-points, bands at 6 k-points): 30 min on 32 vCPUs (Intel Xeon).", "Together these used 19 vCPU-hours."]}}